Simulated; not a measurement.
{"material": "amorphous SiO₂/largely crystalline HfO₂ with an oxide layer of 75% Li and 25% Sr", "family": "dipole layers between amorphous silica and largely crystalline hafnia", "design": {"dopant": "Sr", "codopant": "Li", "share": 75}, "added_cations_1e14_per_cm2": {"Li": 5.44, "Sr": 1.81}, "method": "Learned potentials made this structure. NEP89 quenched the two films, and PET-MAD relaxed them, and then, with every mass set to 25 u, melted the middle of the stack at 5000 K, held it at 3200 K for 4.5 ps, cooled it to 1400 K in 9 ps and then to 100 K, and relaxed it. r²SCAN at 500 eV (PAW, Γ point, dipole correction) then relaxed it for up to 12 steps, towards 0.12 eV/Å. Atoms tagged 0 stayed where the potentials put them, and those tagged 2 moved as one body. The undoped stacks' and crystalline oxides' values were calculated beforehand in the DFT code, with the same PAW files. A threshold shift is the vacuum step of a blank, which is the same stack with a layer of HfO₂, less this stack's.", "check_against_measurements": "This method missed its check: for six elements, differences between mean shifts were 0.32 V off, where 0.25 was allowed and predicting no change gives 0.44. That supports a large change's direction, and not its size. The other quantities are unchecked. No measured shift was compared for Li. Measured with Sr alone, in other stacks: the most negative of five caps of unknown dose (Kirsch et al., Applied Physics Letters, 2008), whose shifts were 0.25 to 0.6 V in size (Sivasubramani et al., VLSI Symposium 2007).", "limits": "There is no silicon channel, gate metal or fixed charge, and the layer was put at the interface by hand. The potentials have no explicit long-range electrostatics. PET-MAD's energies favour large dipoles more than r²SCAN's do, so it probably exaggerates differences between layers. The slab's free faces can set its gap. The melt's height is fixed by an assumed volume for each oxide, which the added thickness mostly repeats.", "note": "This is one small glass. Its step scatters from glass to glass by 0.6 to 1.2 V, depending on the layer, so only the mean of many is a prediction. A state's shares are as the DFT code divides it among the atoms, and another division would give other shares.", "zero_of_the_shifts": "The blank only adds HfO₂ to HfO₂, which should shift nothing, yet its vacuum step lies 0.26 ± 0.05 V from that of the stack with no layer, for an unknown cause. So the zero of these shifts is unsure by about that much, and those from the blank were mostly more negative than the measured ones.", "threshold_shift_of_all_cells_V": {"mean": -1.035, "standard_error": 0.076, "cells": 128, "mean_from_the_stack_with_no_layer": -0.77}, "r2SCAN": {"vacuum_step_hafnia_less_silica_eV": -0.372, "slab_gap_eV": 4.111, "highest_filled_state_shares": {"O": 0.93, "Si": 0.0, "Hf": 0.05, "Li": 0.02, "Sr": 0.0}, "lowest_empty_state_shares": {"O": 0.67, "Si": 0.21, "Hf": 0.07, "Li": 0.04, "Sr": 0.02}, "threshold_shift_V": -0.396, "largest_force_left_eV_per_angstrom": 0.102, "dopants": {"Li": {"effective_coordination_number": 3.05, "oxygen_bond_angstrom": 1.913, "share_of_its_oxygens_on_Si": 0.5, "share_of_its_oxygens_on_Hf": 0.72}, "Sr": {"effective_coordination_number": 5.24, "oxygen_bond_angstrom": 2.532, "share_of_its_oxygens_on_Si": 0.55, "share_of_its_oxygens_on_Hf": 0.73}}, "Si_O_Si_bridges": 42, "oxygens_on_one_Si": 12, "O_O_bonds": 0}, "structure_from_the_learned_potentials": {"cell_angstrom": [10.5, 10.5, 28.0], "elements": "O Si Si O O Si Si O O Si O O O O O O Si Si O O O O O Si O O O O O Si O O Si Si Si O O O O O Si O Si O O Si O Si O O O O O O Si Si Si O Si O Si O O O O O Si Si Si O O O O O Hf O O O O O Hf O Hf O Hf O O O O Hf O O O O O Hf O Hf Hf O Hf O O Hf Hf O O O O Hf O O Hf O O Hf Hf O Hf Hf O Hf Hf O O O Hf O O O O Hf O Hf O O Hf Hf O O O O O O O Li Sr Sr O O Li Li Li Li O Li O", "tags": "1000100101101101111100110000111110100111001011001001100111001011001001112222122121212212112222211222212112121122122112121111112121122112221111111111111111111", "positions_angstrom": [[10.392, 3.937, 9.891], [0.858, 0.258, 6.625], [0.683, 7.931, 6.277], [0.767, 7.976, 7.907], [0.402, 10.074, 17.088], [5.648, 7.048, 6.532], [1.409, 3.101, 6.69], [4.524, 5.322, 12.386], [6.904, 7.275, 5.479], [5.579, 0.267, 13.576], [10.174, 9.636, 12.724], [8.52, 2.298, 8.152], [0.591, 4.914, 14.562], [5.642, 0.336, 11.949], [2.857, 6.079, 7.997], [4.218, 9.935, 13.966], [5.156, 2.734, 15.499], [7.607, 9.805, 15.527], [8.922, 7.694, 11.275], [2.738, 7.766, 13.9], [10.346, 3.455, 6.432], [1.143, 9.414, 5.743], [1.811, 0.745, 12.391], [9.349, 9.257, 11.441], [4.306, 6.373, 5.876], [8.108, 4.556, 6.931], [7.948, 8.412, 7.564], [8.141, 2.042, 5.679], [8.076, 10.241, 11.244], [7.578, 2.559, 9.459], [8.922, 5.102, 11.721], [2.058, 8.197, 9.842], [5.07, 6.553, 11.568], [8.178, 8.204, 5.943], [6.61, 0.076, 10.678], [1.36, 10.481, 8.148], [1.685, 6.778, 5.749], [2.193, 2.849, 10.762], [6.284, 9.403, 9.575], [5.563, 4.305, 15.23], [8.206, 0.493, 6.233], [6.148, 6.028, 7.68], [9.571, 3.671, 11.262], [6.993, 0.261, 7.328], [2.47, 3.19, 13.241], [4.272, 8.267, 13.881], [1.627, 2.932, 8.277], [8.802, 3.104, 6.756], [10.341, 9.574, 10.117], [5.395, 8.51, 7.261], [6.852, 3.969, 9.182], [8.381, 2.663, 10.859], [4.213, 6.794, 10.19], [9.749, 0.4, 6.747], [2.838, 5.842, 6.403], [1.482, 3.805, 9.665], [8.209, 6.315, 10.845], [6.651, 6.381, 11.212], [6.639, 9.308, 7.996], [1.596, 1.596, 6.057], [1.606, 2.284, 12.219], [2.412, 4.269, 6.117], [5.012, 7.914, 12.481], [6.508, 1.412, 9.768], [9.667, 7.594, 5.754], [8.064, 9.692, 5.238], [2.752, 6.683, 9.516], [0.899, 9.18, 8.998], [7.376, 5.182, 8.248], [8.347, 6.044, 9.239], [0.017, 2.842, 12.282], [2.023, 5.31, 10.102], [4.586, 6.46, 20.951], [4.256, 8.21, 22.761], [3.107, 9.96, 22.336], [7.065, 4.71, 22.715], [8.397, 4.567, 19.039], [9.509, 8.213, 22.759], [7.107, 9.963, 20.756], [0.884, 3.077, 17.044], [0.444, 1.21, 21.229], [5.859, 8.384, 19.029], [5.7, 4.709, 21.237], [5.897, 4.673, 18.947], [3.11, 2.96, 22.333], [1.812, 4.715, 22.712], [5.732, 2.696, 17.052], [7.113, 6.454, 20.754], [6.819, 9.866, 14.093], [7.323, 9.992, 18.733], [4.583, 2.96, 20.942], [4.582, 9.963, 20.951], [9.835, 6.464, 20.946], [1.811, 1.21, 22.702], [9.508, 4.715, 22.762], [1.831, 10.11, 18.541], [0.972, 8.155, 18.989], [8.363, 6.46, 22.339], [5.698, 1.212, 21.24], [9.506, 1.206, 22.757], [8.362, 2.961, 22.344], [8.642, 0.538, 15.514], [1.858, 2.964, 20.749], [1.958, 2.868, 18.715], [1.748, 3.346, 15.164], [7.114, 2.961, 20.757], [3.314, 9.386, 17.307], [9.834, 2.964, 20.953], [0.583, 1.273, 19.084], [9.88, 1.563, 16.835], [9.828, 9.96, 20.94], [7.067, 8.21, 22.707], [1.589, 6.477, 15.089], [1.858, 9.957, 20.748], [1.862, 6.46, 20.749], [7.336, 2.9, 18.504], [7.588, 6.311, 18.64], [4.252, 1.215, 22.761], [4.76, 4.974, 17.224], [3.11, 6.459, 22.337], [8.533, 8.34, 18.597], [4.942, 8.278, 17.186], [2.037, 6.218, 18.699], [0.762, 4.712, 19.174], [3.219, 4.413, 18.422], [3.059, 5.134, 15.65], [0.449, 4.714, 21.234], [6.252, 6.423, 17.074], [1.815, 8.212, 22.706], [0.488, 1.72, 14.981], [3.067, 1.249, 18.542], [8.362, 9.96, 22.338], [7.064, 1.214, 22.716], [10.028, 7.997, 17.07], [3.81, 6.738, 17.816], [4.255, 4.706, 22.756], [0.448, 8.214, 21.231], [5.696, 8.211, 21.237], [5.672, 1.704, 14.331], [6.465, 9.872, 16.777], [8.496, 1.052, 18.362], [6.063, 1.153, 19.171], [1.04, 6.484, 17.038], [8.333, 8.398, 15.739], [3.568, 2.472, 15.704], [9.627, 0.883, 13.76], [7.649, 6.118, 15.109], [1.594, 10.045, 14.664], [8.97, 6.247, 17.126], [5.066, 7.718, 15.171], [1.375, 9.672, 11.694], [4.28, 5.083, 14.156], [3.445, 4.031, 11.824], [9.818, 4.571, 17.712], [8.615, 3.105, 16.914], [4.737, 1.244, 17.885], [0.353, 8.029, 15.22]]}, "structure_after_r2SCAN": {"cell_angstrom": [10.5, 10.5, 28.0], "elements": "O Si Si O O Si Si O O Si O O O O O O Si Si O O O O O Si O O O O O Si O O Si Si Si O O O O O Si O Si O O Si O Si O O O O O O Si Si Si O Si O Si O O O O O Si Si Si O O O O O Hf O O O O O Hf O Hf O Hf O O O O Hf O O O O O Hf O Hf Hf O Hf O O Hf Hf O O O O Hf O O Hf O O Hf Hf O Hf Hf O Hf Hf O O O Hf O O O O Hf O Hf O O Hf Hf O O O O O O O Li Sr Sr O O Li Li Li Li O Li O", "tags": "1000100101101101111100110000111110100111001011001001100111001011001001112222122121212212112222211222212112121122122112121111112121122112221111111111111111111", "positions_angstrom": [[10.4, 3.922, 9.882], [0.858, 0.258, 6.625], [0.683, 7.931, 6.277], [0.767, 7.976, 7.907], [0.422, 9.94, 17.053], [5.648, 7.048, 6.532], [1.409, 3.101, 6.69], [4.548, 5.253, 12.353], [6.904, 7.275, 5.479], [5.59, 0.163, 13.565], [10.17, 9.578, 12.718], [8.52, 2.298, 8.152], [0.58, 4.807, 14.516], [5.631, 0.277, 11.938], [2.857, 6.079, 7.997], [4.23, 9.832, 13.958], [5.155, 2.62, 15.476], [7.619, 9.671, 15.496], [8.92, 7.672, 11.248], [2.748, 7.665, 13.845], [10.346, 3.455, 6.432], [1.143, 9.414, 5.743], [1.819, 0.68, 12.353], [9.34, 9.232, 11.431], [4.306, 6.373, 5.876], [8.108, 4.556, 6.931], [7.948, 8.412, 7.564], [8.141, 2.042, 5.679], [8.079, 10.225, 11.222], [7.578, 2.558, 9.466], [8.943, 5.084, 11.702], [2.054, 8.18, 9.838], [5.086, 6.496, 11.546], [8.178, 8.204, 5.943], [6.608, 0.06, 10.675], [1.36, 10.481, 8.148], [1.685, 6.778, 5.749], [2.199, 2.809, 10.743], [6.28, 9.396, 9.565], [5.554, 4.188, 15.203], [8.206, 0.493, 6.233], [6.148, 6.028, 7.68], [9.589, 3.647, 11.256], [6.993, 0.261, 7.328], [2.486, 3.118, 13.218], [4.279, 8.166, 13.86], [1.627, 2.932, 8.277], [8.802, 3.104, 6.756], [10.33, 9.553, 10.104], [5.395, 8.51, 7.261], [6.852, 3.969, 9.182], [8.388, 2.655, 10.855], [4.222, 6.766, 10.176], [9.749, 0.4, 6.747], [2.838, 5.842, 6.403], [1.489, 3.787, 9.672], [8.222, 6.289, 10.827], [6.66, 6.33, 11.165], [6.639, 9.308, 7.996], [1.596, 1.596, 6.057], [1.616, 2.222, 12.199], [2.412, 4.269, 6.117], [5.032, 7.851, 12.457], [6.514, 1.406, 9.775], [9.667, 7.594, 5.754], [8.064, 9.692, 5.238], [2.755, 6.667, 9.523], [0.899, 9.18, 8.998], [7.376, 5.182, 8.248], [8.373, 6.03, 9.217], [0.036, 2.8, 12.252], [2.033, 5.29, 10.104], [4.601, 6.311, 20.916], [4.271, 8.061, 22.727], [3.123, 9.811, 22.301], [7.08, 4.561, 22.68], [8.399, 4.425, 19.009], [9.524, 8.064, 22.724], [7.123, 9.815, 20.721], [0.885, 2.949, 17.013], [0.459, 1.061, 21.194], [5.864, 8.246, 18.994], [5.716, 4.56, 21.202], [5.906, 4.529, 18.912], [3.126, 2.811, 22.298], [1.828, 4.567, 22.677], [5.742, 2.552, 17.012], [7.129, 6.305, 20.719], [6.834, 9.756, 14.057], [7.334, 9.851, 18.704], [4.599, 2.811, 20.908], [4.597, 9.814, 20.916], [9.85, 6.315, 20.911], [1.826, 1.061, 22.667], [9.523, 4.567, 22.727], [1.838, 9.968, 18.511], [0.977, 8.014, 18.957], [8.379, 6.312, 22.304], [5.714, 1.064, 21.206], [9.521, 1.057, 22.722], [8.377, 2.812, 22.309], [8.652, 0.404, 15.5], [1.873, 2.815, 20.714], [1.97, 2.726, 18.68], [1.741, 3.246, 15.144], [7.129, 2.812, 20.723], [3.312, 9.226, 17.26], [9.849, 2.815, 20.919], [0.594, 1.134, 19.04], [9.891, 1.427, 16.828], [9.843, 9.812, 20.906], [7.082, 8.061, 22.673], [1.588, 6.365, 15.036], [1.873, 9.808, 20.714], [1.878, 6.311, 20.714], [7.342, 2.753, 18.48], [7.604, 6.171, 18.612], [4.268, 1.066, 22.726], [4.766, 4.847, 17.207], [3.125, 6.31, 22.302], [8.545, 8.207, 18.557], [4.951, 8.138, 17.163], [2.04, 6.074, 18.661], [0.77, 4.569, 19.132], [3.219, 4.267, 18.37], [3.048, 5.031, 15.608], [0.464, 4.566, 21.2], [6.268, 6.29, 17.047], [1.83, 8.063, 22.671], [0.498, 1.603, 14.942], [3.072, 1.103, 18.482], [8.377, 9.811, 22.303], [7.08, 1.066, 22.682], [10.049, 7.867, 17.037], [3.826, 6.598, 17.803], [4.27, 4.557, 22.721], [0.463, 8.065, 21.196], [5.712, 8.063, 21.202], [5.683, 1.603, 14.302], [6.48, 9.73, 16.738], [8.515, 0.904, 18.348], [6.068, 1.006, 19.132], [1.069, 6.375, 16.99], [8.349, 8.266, 15.697], [3.566, 2.364, 15.663], [9.64, 0.775, 13.781], [7.671, 5.973, 15.105], [1.622, 9.943, 14.685], [8.991, 6.107, 17.1], [5.063, 7.592, 15.14], [1.369, 9.59, 11.72], [4.287, 4.996, 14.136], [3.455, 3.964, 11.811], [9.816, 4.426, 17.687], [8.617, 2.958, 16.893], [4.751, 1.1, 17.842], [0.367, 7.921, 15.187]]}, "run_times": ["melt and quench of 2 cells with the learned potential PET-MAD, 64 runs (157 atoms): 3,216 to 5,076 s each on 4 vCPUs (AMD EPYC).", "r²SCAN relaxation, 128 runs (157 atoms): 80 to 782 s each on 16 vCPUs (AMD EPYC, Intel Xeon).", "HSE06 single point, 4 runs (157 atoms): 375 to 654 s each on 16 vCPUs (AMD EPYC)."]}